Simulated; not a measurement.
{"fragment": "AlH2Cl", "formula": "AlH2Cl", "face": "IrAl(110)", "about": "Part of a network of reactions for the thermal atomic layer deposition of IrAl on itself. The slab was cut from the crystal at rev-vdW-DF2's lattice (a = 3.006 Å), and is 6.5 Å thick, with its lowest 50% of atoms held and Al and Ir outermost. In rev-vdW-DF2 it had the lowest surface energy, by only 1 to 3%, of 8 endings of 5 low-index faces that aren't polar, each in its smallest cell, at chemical potentials midway between those of the film's equilibria with its two neighbouring solids. In rev-vdW-DF2's tests of this slab with Cl, CO and an adatom, a finer k-mesh than the energies' moved an energy of adsorption by up to 0.04 eV (2.2%), a wider cell (where the site was the same) by 0.02 eV (1.0%), and more held layers by 0.08 eV (4.1%), where the percentages are of those energies' mean size.", "method": "Plane-wave PAW DFT. rev-vdW-DF2 made the structures and vibrations, from starts that learned potentials proposed, and r²SCAN+rVV10, optB88-vdW and RPBE are single points on those structures. optB88-vdW is close kin to rev-vdW-DF2, so their agreement shows little, and RPBE has no dispersion, so it binds large fragments too weakly. A star marks what is adsorbed. Each fragment is alone in its cell on a clean face, where a film that grows is crowded and rough. Energies are electronic, with no zero-point energy unless they say so. The slab is Al32Ir32, with its lowest 32 atoms held, in a cell of 1.02 nm² by 22.5 Å, with a dipole correction. Its k-mesh is 2×2 shifted for structures and 3×3 for energies, which are extrapolated from a Gaussian smearing of 0.2 eV. Each energy had a search for lower electronic states. rev-vdW-DF2's also tested for a magnet, and the other methods have spin only where it found one. Free molecules and solids were relaxed in rev-vdW-DF2 too, in cells and meshes of their own, and each method has one cutoff for them and the slab. Atoms count as bonded within 1.22 times the sum of their covalent radii plus 0.1 Å, and hollows of different stacking aren't told apart. Wavenumbers are with the slab held still, so by the reduced mass the stretch of a bond to one of its atoms is too low, by up to about half where that atom is much the lighter.", "search": "The learned potential PET-MAD relaxed 40 starts, which were made by docking it at random sites. It then tried 16 changes to the lowest. Another learned potential relaxed 96 more starts. DFT relaxed 6 of the proposed structures.", "known_errors": ["Against 9 binding energies of H, O and small molecules on Ru, Rh and Ir, derived from measurements, the mean absolute error was 0.33 eV (29% of the mean size) in rev-vdW-DF2, 0.49 (43%) in r²SCAN+rVV10, 0.33 (29%) in optB88-vdW and 0.29 (25%) in RPBE. In rev-vdW-DF2, all of them were too strong. RPBE's error is mostly that of NH₃ and two alkanes, which it binds too weakly or not at all. In rev-vdW-DF2, 7 differences between them of over 0.2 eV (0.61 on average) were 25% off, and 100% had the right sign. So rev-vdW-DF2 missed our pass mark (0.2 eV and 25%, with differences under 50% off and 85% right in sign). Trends between faces are barely tested. No measured case had a halogen, a precursor or a large ligand, or was on Mo or a compound.", "In all 26 whole reactions that were checked against tabulated enthalpies (of metal halides, carbonyls and RuO₄), all four methods put the way from the gaseous precursor to the film too far uphill, by a mean 1.6 to 1.9 eV a molecule (47% to 57% of the mean size). Their spread doesn't show this error, and how it's shared among the steps is unknown.", "A random 75 early fragments were searched again, about three times as hard and from another seed. In rev-vdW-DF2 that found a state over 0.1 eV lower (3% of a mean formation energy) in 6 of them, by at most 0.8 eV. The larger ones among them had had about 50 to 65 starts on PET-MAD, where later ones have 112."], "first_starts_that_became_something_else_on_PET-MAD": {"AlCl* + 2 H*": 16, "AlHCl* + H*": 11, "AlH* + Cl* + H*": 1}, "adsorption_energy_eV": {"reaction": "AlH2Cl(g) → AlH2Cl*", "rev-vdW-DF2": -3.61, "r²SCAN+rVV10": -4.21, "optB88-vdW": -3.4, "RPBE": -3.09, "range": "1.12 eV, 31% of their mean size (0.81 eV without RPBE)", "signs": "agree"}, "formation_energy_eV": {"reaction": "Al(solid) + HCl(g) + 0.5 H2(g) → AlH2Cl*", "rev-vdW-DF2": -3.79, "r²SCAN+rVV10": -4.31, "optB88-vdW": -3.79, "RPBE": -3.3, "range": "1.01 eV, 27% of their mean size (0.52 eV without RPBE)", "signs": "agree"}, "desorption": {"about": "Whole, by detailed balance with an ideal gas, assuming that every collision sticks with no barrier, on 15 sites a nm². It may react sooner. The adsorbate's atoms vibrate harmonically on a rigid slab, with imaginary modes and those under 50 cm⁻¹ raised to that, which understates the entropy of what is loosely bound.", "°C": [200, 300, 400], "rev-vdW-DF2_zero_point_change_on_adsorbing_eV": 0.05, "free_energy_of_adsorption_at_10_Pa_eV": {"rev-vdW-DF2": [-2.35, -2.1, -1.86], "r²SCAN+rVV10": [-2.96, -2.71, -2.47], "optB88-vdW": [-2.14, -1.89, -1.65], "RPBE": [-1.84, -1.59, -1.35]}, "log10_rate_constant_per_s": {"rev-vdW-DF2": [-21.0, -14.5, -10.0], "r²SCAN+rVV10": [-27.5, -19.9, -14.5], "optB88-vdW": [-18.8, -12.7, -8.4], "RPBE": [-15.6, -10.0, -6.1], "range": [11.9, 9.9, 8.4], "range_without_RPBE": [8.7, 7.2, 6.1]}}, "in_rev-vdW-DF2": {"bonded": "Al to 2 Al and 2 Ir; H to 1 Ir (×2)", "bonds_to_the_slab_Å": {"Al1–Ir(s)": [2.43, 2.43], "Al1–Al(s)": [2.81, 3.1], "H3–Ir(s)": [1.64], "H4–Ir(s)": [1.64]}, "own_bonds_Å": {"Al1–Cl2": 2.09}, "bader_charge_e": 0.87, "bader_charges_e": {"Al1": 2.05, "Cl2": -0.79, "H3": -0.2, "H4": -0.2}, "work_function_eV": {"clean": 5.22, "with_it": 5.2}, "d_band_centre_of_the_bonded_atoms_when_clean_eV": -1.69, "largest_move_of_a_slab_atom_Å": 0.2, "wavenumbers_cm-1": "39 67 141 210 241 314 326 547 549 590 1936 1940", "poses_and_their_eV_above_it_on_the_structures_mesh": [["Al to 2 Al and 2 Ir; H to 1 Ir (×2)", 0.0], ["Al to 2 Al and 2 Ir; Cl to 1 Al; H to 1 Ir", 0.48], ["Al to 2 Al and 2 Ir; H to 1 Ir; H to 1 Al", 0.49]], "structure_Å": "Al1 0.00 0.00 1.81; Cl2 0.03 -0.02 3.90; H3 1.72 1.18 1.45; H4 -0.54 -2.02 1.45; Al(s) -1.66 1.17 -0.12; Al(s) 1.98 -1.40 -0.13; Ir(s) -0.74 -1.37 -0.05; Ir(s) 1.04 1.16 -0.05"}, "run_times": ["a search for a fragment's poses with the learned potential PET-MAD (68 atoms): 187 s on 16 vCPUs (Intel Xeon).", "relaxations with a learned potential, and not DFT (68 atoms): 12 s on one shared H100.", "rev-vdW-DF2 relaxation of a slab, 7 runs (64 to 68 atoms): 18 to 151 s each on 16 vCPUs (AMD EPYC, Intel Xeon).", "rev-vdW-DF2 single point on a slab, with a search for lower electronic states, 3 runs (64 to 68 atoms): 18 to 349 s each on 16 vCPUs (AMD EPYC, Intel Xeon).", "r²SCAN+rVV10 single point on a slab, with a search for lower electronic states, 2 runs (64 to 68 atoms): 67 to 77 s each on 16 vCPUs (AMD EPYC).", "optB88-vdW single point on a slab, with a search for lower electronic states, 2 runs (64 to 68 atoms): 24 to 58 s each on 16 vCPUs (AMD EPYC).", "RPBE single point on a slab, with a search for lower electronic states, 2 runs (64 to 68 atoms): 18 to 19 s each on 16 vCPUs (AMD EPYC).", "rev-vdW-DF2 force constants of an adsorbate by finite differences in the DFT code (68 atoms): 242 s on 16 vCPUs (AMD EPYC)."]}